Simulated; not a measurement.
{"formula": "GdIn", "space_group": "Pmmm", "property": "orbital make-up of the electronic states", "method": {"name": "r²SCAN, with Löwdin's projections of the states", "program": "our DFT code", "known_error": "In our tests on 61 crystals, our DFT code and VASP agreed within 0.05 eV on a centre and 1 point on a share nine times in ten, but another choice of orbitals often changes a share by 10 to 60% of itself, and typically moves a centre by 0.1 eV, or by 0.3 for an early metal's d and 0.7 for a metal's p."}, "notes": ["Our DFT code projects the states on free atoms' orbitals, made orthogonal by Löwdin's method, and our own script averages over energy, so counts and shares are approximate.", "A shell's centre is the mean energy of the middle 80% of its filled states, over all its element's atoms, and its marks are the means around their 10% and 90% points. Its count includes its share of the bonds, so a formally empty shell has one too.", "r²SCAN puts Gd's filled 4f states about 3 eV too high, and its empty ones too low.", "Energies are from the Fermi level, and states are counted down to −12 eV, or −17 for Gd 5d, In 5s and In 5p. A shell may have gaps between its marks, so its centre is a mean and needn't be a level. Weight in a distant band can pull a mark far out, and the centre too.", "Densities of states are of both spins, and are converged to about 5%, except beside narrow peaks and in dips. Those at the Fermi level are averaged over about 0.1 eV, so beside a steep edge they take in its tail.", "The rest of the states lies in shells that aren't named, such as most elements' outer s, or in no orbital, as between the atoms. Most metals' empty p shells aren't projected on, so their neighbours' counts and shares take in part of that weight.", "The d shell of Gd is wide enough to take in part of the neighbours' states, so its weight in the filled states and at the Fermi level can be too high.", "These states are calculated without spin–orbit coupling, which would split Gd 4f and In 5p.", "The remaining notes are on the crystal's structure and ground state.", "r²SCAN can choose the wrong magnetic order in a metal."], "values": {"filled_shells": {"Gd 5d": {"electrons_per_atom": 2.2, "centre_eV": -1.77, "lower_mark_eV": -5.3, "upper_mark_eV": -0.4}, "Gd 4f": {"electrons_per_atom": 7.0, "centre_eV": -5.54, "lower_mark_eV": -5.6, "upper_mark_eV": -5.5}, "In 5s": {"electrons_per_atom": 1.1, "centre_eV": -5.53, "lower_mark_eV": -7.1, "upper_mark_eV": -2.8}, "In 5p": {"electrons_per_atom": 2.1, "centre_eV": -1.93, "lower_mark_eV": -5.3, "upper_mark_eV": -0.6}}, "states_at_the_fermi_level_per_eV_per_atom": 0.56, "mean_states_per_eV_per_atom_in_ranges_from_the_fermi_level": {"−1.5 to 0 eV": 0.76, "−0.3 to 0 eV": 0.48, "0 to 0.3 eV": 0.65, "0 to 1.5 eV": 0.84}, "shares_at_the_fermi_level_percent": {"Gd 5d": 64, "In 5p": 24, "In 5s": 4, "Gd 4f": 4, "the rest": 4}, "states_at_the_fermi_level_per_eV_per_atom_of_its_element": {"Gd 5d": 0.72, "Gd 4f": 0.043, "In 5s": 0.043, "In 5p": 0.27}}, "structure": {"cell": {"a": 3.412, "b": 3.481, "c": 4.53}, "sites": [["Gd", "1a", 0, 0, 0], ["In", "1h", 0.5, 0.5, 0.5]], "relaxed_in": "r²SCAN", "starting_structure": "a calculated one from the Materials Project"}, "ground_state": {"method": "r²SCAN", "program": "our DFT code", "energy_above_hull_meV_per_atom": 0, "magnetic_order": "antiferromagnetic"}, "notes_on_the_results": {"notes": ["Within 1.5 eV of the Fermi level the density of states, per eV and atom and averaged over about 0.1 eV, is highest (7.06) at the upper end of that range. Within 1.5 eV of the Fermi level it is lowest (0.31) at +0.80 eV.", "The remaining notes are on the crystal's structure and ground state.", "The crystal's structure is within 0.1 Å of space group P4/mmm.", "The crystal's relaxation began in space group P4/mmm with 2 atoms in the primitive cell, and didn't keep that symmetry."]}, "run_times": {"this_property": ["Our DFT code, r²SCAN single point with density of states (4 atoms, 400 k-points, 2,888-point k-mesh for the density of states, spin-polarised): 26 s on 16 vCPUs (AMD EPYC)."]}}